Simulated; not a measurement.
{"formula": "LuOF", "space_group": "P2_1/c", "property": "Bader charges", "method": {"name": "r²SCAN, with Bader's analysis of the density", "program": "our DFT code", "known_error": "In our tests on over 100 crystals, our DFT code's and VASP's mean charges of an element differed by 0.01 e in the median, and by about 0.3 e at most, in perchlorates, where our DFT code's match a calculation with all the electrons."}, "notes": ["A Bader charge is not an oxidation state: in a salt it's usually smaller, and in an alloy it also counts how the atoms share the space.", "Our own script averages the atoms' charges, and gives any maximum of the density on a bond between two like atoms of a non-metal or metalloid to those atoms.", "The remaining notes are on the crystal's structure and ground state.", "The gap in r²SCAN is typically 20 to 30% too narrow, by our tests."], "values": {"mean_charges_e": {"Lu": 2.25, "O": -1.42, "F": -0.83}, "mean_basin_volumes_Å3": {"Lu": 11.8, "O": 13.8, "F": 14.2}}, "structure": {"cell": {"a": 5.471, "b": 5.394, "c": 5.489, "beta": 99.86}, "sites": [["Lu", "4e", 0.1935, 0.0261, 0.2867], ["O", "4e", 0.0395, 0.7471, 0.5105], ["F", "4e", 0.4444, 0.1786, 0.6513]], "relaxed_in": "r²SCAN", "starting_structure": "a calculated one from the Materials Project"}, "ground_state": {"method": "r²SCAN", "program": "our DFT code", "energy_above_hull_meV_per_atom": 0, "magnetic_order": "none"}, "run_times": {"this_property": ["Our DFT code, r²SCAN single point with Bader charges (12 atoms, 240 k-points): 31 s on 4 vCPUs (Intel Xeon)."]}}